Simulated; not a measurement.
{"formula": "DyRuAsO", "space_group": "P4/nmm", "property": "band gap", "method": {"name": "HSE06, without phonons or spin–orbit coupling", "program": "our DFT code", "known_error": "In our tests HSE06 closed several narrow gaps, of up to 0.3 eV, and an optical one of 0.75 eV. A zero can also be false where the real crystal has a lower symmetry."}, "notes": ["The calculation keeps the crystal's symmetry, so it could miss a gap that needs orbitals or charges to order, or atoms to pair.", "The remaining notes are on the crystal's structure and ground state.", "Dy is calculated as trivalent, with its 4f electrons held in the core, so their moment and levels are left out. Its PAW file is pslibrary's, regenerated with an added f projector that was set by agreement with VASP."], "structure": {"origin_choice": 2, "cell": {"a": 4.015, "c": 8.055}, "sites": [["Dy", "2c", 0.25, 0.25, 0.3708], ["Ru", "2a", 0.75, 0.25, 0], ["As", "2c", 0.25, 0.25, 0.8343], ["O", "2b", 0.75, 0.25, 0.5]], "relaxed_in": "r²SCAN", "starting_structure": "a measured one from the Crystallography Open Database"}, "values": {"band_gap_eV": 0.0}, "ground_state": {"method": "r²SCAN", "program": "our DFT code", "energy_above_hull_meV_per_atom": 0, "band_gap_eV": 0.0, "magnetic_order_without_4f_moments": "none"}, "run_times": {"this_property": ["Our DFT code, HSE06 single point with band energies (8 atoms, 128 k-points, bands at 1 k-point): 44 s on 16 vCPUs (AMD EPYC).", "Our DFT code, HSE06 single point (8 atoms, 128 k-points): 39 s on 16 vCPUs (AMD EPYC).", "Together these used 22 vCPU-minutes."]}}